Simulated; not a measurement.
{"formula": "Ga3AsS3", "space_group": "Cm", "property": "orbital make-up of the electronic states", "method": {"name": "r²SCAN, with Löwdin's projections of the states", "program": "our DFT code", "known_error": "In our tests on 61 crystals, our DFT code and VASP agreed within 0.05 eV on a centre and 1 point on a share nine times in ten, but another choice of orbitals often changes a share by 10 to 60% of itself, and typically moves a centre by 0.1 eV, or by 0.3 for an early metal's d and 0.7 for a metal's p."}, "notes": ["Our DFT code projects the states on free atoms' orbitals, made orthogonal by Löwdin's method, and our own script averages over energy, so counts and shares are approximate.", "A shell's centre is the mean energy of the middle 80% of its filled states, over all its element's atoms, and its marks are the means around their 10% and 90% points. Its count includes its share of the bonds, so a formally empty shell has one too.", "Energies are from the valence-band top, and states are counted down to −17 eV. A shell may have gaps between its marks, so its centre is a mean and needn't be a level. Weight in a distant band can pull a mark far out, and the centre too.", "The shares of the highest filled and the lowest empty state are means over any states that are degenerate with them. Those within 0.3 eV can differ, since a flatter band nearby can outweigh that state.", "The rest of the states lies in shells that aren't named, such as most elements' outer s, or in no orbital, as between the atoms.", "The remaining notes are on the crystal's structure and ground state.", "The gap in r²SCAN is typically 20 to 30% too narrow, by our tests."], "values": {"filled_shells": {"Ga 4s": {"electrons_per_atom": 1.0, "centre_eV": -7.8, "lower_mark_eV": -13.7, "upper_mark_eV": -4.4}, "Ga 4p": {"electrons_per_atom": 1.7, "centre_eV": null, "lower_mark_eV": null, "upper_mark_eV": -2.1}, "As 4s": {"electrons_per_atom": 1.4, "centre_eV": -11.13, "lower_mark_eV": -13.0, "upper_mark_eV": -6.6}, "As 4p": {"electrons_per_atom": 3.7, "centre_eV": -3.17, "lower_mark_eV": -6.8, "upper_mark_eV": -1.2}, "S 3p": {"electrons_per_atom": 4.5, "centre_eV": -3.28, "lower_mark_eV": -6.5, "upper_mark_eV": -1.2}}, "shares_within_0.3_eV_of_the_valence_band_top_percent": {"S 3p": 69, "As 4p": 26, "Ga 4p": 3, "the rest": 2}, "shares_within_0.3_eV_of_the_conduction_band_bottom_percent": {"Ga 4s": 41, "Ga 4p": 17, "S 3p": 13, "As 4s": 5, "As 4p": 4, "the rest": 19}, "shares_of_the_highest_filled_state_percent": {"S 3p": 61, "As 4p": 35, "Ga 4p": 2, "the rest": 1}, "shares_of_the_lowest_empty_state_percent": {"Ga 4s": 49, "Ga 4p": 11, "S 3p": 10, "As 4s": 9, "As 4p": 2, "the rest": 19}}, "structure": {"cell": {"a": 12.757, "b": 3.783, "c": 6.638, "beta": 99.28}, "sites": [["Ga", "2a", 0, 0, 0], ["Ga", "2a", 0.2238, 0, 0.7624], ["Ga", "2a", 0.4926, 0, 0.4969], ["As", "2a", 0.418, 0, 0.8096], ["S", "2a", 0.1756, 0, 0.0666], ["S", "2a", 0.6749, 0, 0.5527], ["S", "2a", 0.9311, 0, 0.3077]], "relaxed_in": "r²SCAN", "starting_structure": "a calculated one, made by putting other elements into a structure from the Materials Project or the Crystallography Open Database and relaxing it with the learned potential PET-OMat"}, "ground_state": {"method": "r²SCAN", "program": "our DFT code", "energy_above_hull_meV_per_atom": 22, "magnetic_order": "none"}, "notes_on_the_results": {"notes": ["Part of Ga 4p lies far down, among the s bands, which pull its lower mark down to −13.4 eV, and can pull its centre too, which comes out at −6.00 eV, so neither is given as a value."]}, "run_times": {"this_property": ["Our DFT code, r²SCAN single point with density of states (7 atoms, 196 k-points, 2,025-point k-mesh for the density of states): 33 s on 16 vCPUs (AMD EPYC)."]}}